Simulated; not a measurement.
{"formula": "Ge", "space_group": "Fd-3m", "property": "relaxed structure and ground state", "method": {"name": "LDA", "program": "dft", "in_general": "The crystal is relaxed with density functional theory in a plane-wave PAW code, using LDA, the local density approximation, with spin. DFT starts from a learned potential's guess (PET-MAD or PET-OMat) where that lies near the starting structure, and from the starting structure too where the guess goes far. A few collinear magnetic orders are tried wherever a moment survives, and the relaxation keeps the starting symmetry unless such an order lowers it. All this is at 0 K, for perfectly ordered crystals, without zero-point energy, spin–orbit coupling, a Hubbard U or long-range dispersion forces."}, "structure": {"origin_choice": 2, "cell": {"a": 5.622}, "sites": [["Ge", "8a", 0.125, 0.125, 0.125]], "relaxed_in": "LDA", "starting_structure": "a measured one from the Crystallography Open Database", "before_relaxation": {"space_group": "Fd-3m", "origin_choice": 2, "cell": {"a": 5.658}, "sites": [["Ge", "8a", 0.125, 0.125, 0.125]]}}, "values": {"volume_Å3_per_atom": 22.21, "density_g_per_cm3": 5.43, "formation_energy_eV_per_atom": 0.0, "band_gap_eV": 0.0, "magnetic_order": "none"}, "measured": ["Measured at 298 K: a = 5.658 Å (Hom et al., Journal of Applied Crystallography, 1975; COD 9011999). The relaxed volume is 1.9% smaller."], "notes_on_the_results": {"notes": ["Relaxed Ge: space group Fd-3m, 2 atoms in the primitive cell, 22.21 Å³ per atom, 5.43 g/cm³", "Neighbours: Ge has 4 Ge at 2.43 Å [tetrahedron].", "Formation energy: 0.000 eV per atom, from Ge (space group Fd-3m).", "Magnetism: no moments survive from a start with parallel spins.", "Band gap (LDA): none, or under 0.05 eV, as the valence and conduction bands touch or nearly do. The density of states at the Fermi level, averaged over about 0.1 eV, is under 0.02 per eV per atom."]}, "run_times": {"this_calculation": ["LDA single point (2 atoms, 6×6×6 k-mesh, spin-polarised): 3 s on 4 vCPUs (Intel Xeon).", "LDA relaxation, 2 runs (2 atoms): 4 s (13×13×13 k-mesh, 4 steps) and 5 s (17×17×17 k-mesh, 3 steps) on 4 vCPUs (Intel Xeon).", "LDA single point with band energies, 3 runs (2 atoms, 1,024 k-points): from 1 s (bands at 9 k-points) to 4 s (bands at 177 k-points) on 4 vCPUs (Intel Xeon), summing to 8 s.", "Together these used 80 vCPU-seconds."]}}